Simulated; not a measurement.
{"property": "hyperfine couplings of a paramagnetic defect, as ESR and ENDOR would see them", "host": "hafnon, HfSiO₄", "formula": "HfSiO4", "defect": "Co on a site of Hf", "symbol": "Co_Hf", "charge": -2, "spin_S": "3/2", "method": "Every coupling is calculated by DFT, and not measured, in the plane-wave PAW program VASP 6.6.1 (a patched build), with the tensors as in Szász, Hornos, Marsman and Gali (Phys. Rev. B 88, 075202). Each is under its method's name: the screened hybrid HSE06; DD-PBE0, an unscreened hybrid with a share of 1/ε∞ = 0.269 of exact exchange (with ε∞ from r²SCAN in our DFT code); the meta-GGA r²SCAN; or the GGA PBEsol. With less exact exchange a trapped carrier tends to spread further. The cell has 180 sites, on r²SCAN's lattice from our DFT code, with the Γ point alone, a cutoff of 400 eV and the PAW files Co_pv, Hf_sv, O and Si_GW. The starting structure and the spin came from an earlier search over sites, shapes and spins, in r²SCAN and HSE06 in our DFT code. HSE06 relaxed it at that spin, aiming at forces under 0.05 eV/Å. Each method was then made self-consistent at that one structure and spin, from HSE06's orbitals. The contact term includes VASP's perturbative term for the core's polarisation at Co and O, which VASP finds with a GGA's potential in every method. It leaves out the frozen core's polarisation at Hf and Si. No quadrupole coupling is given for Hf, as the field gradient there depends too much on the PAW file or on spin–orbit coupling. No zero-field splitting is given, since this method can't give one for spins on heavier atoms or on separate anions. The calculation is scalar-relativistic, with no spin–orbit coupling, and so has no g shift and no orbital term. It has no vibrations either. Nuclear spins, moments and abundances are from EasySpin's table, after Stone (IAEA INDC(NDS)-0658 and 0650).", "lab_check": "For transition-metal guests' own nuclei, the method missed its check against 28 measured couplings: HSE06's median error in a coupling's size was 39%, with 8 within 30%. DD-PBE0's was 39%, r²SCAN's 51% and PBEsol's 48%. Even the 16 d³ and d⁵ ions of V to Fe, which have little orbital moment, were all too small in size in HSE06, by 30 to 57%. The 5 d⁷ and d⁸ ions of Co, Ni and Cu, whose orbital term is left out, were all too large, by 15 to 216%. For nuclei other than transition-metal guests' own, the method passed its check against 73 measured couplings of 45 centres: HSE06's median error in a coupling's size was 7%, with 65 within 30%. DD-PBE0's was 7%, r²SCAN's 10% and PBEsol's 19%. HSE06's median error in 16 measured quadrupole couplings' sizes was 8%, and 58 of 71 centres had the point group of their source's model. Signs weren't checked, and many of the measured values were read from abstracts or from others' tables. Another 8 measured centres have no finished calculation.", "known_error": "In tests in HSE06 on a few centres, the largest coupling of the atom with the most spin changed by up to 7% in a cell twice as large (5 centres, in SiC, AlN, Si₃N₄ and HfO₂), by up to 3% with a higher cutoff and finer grids (9 centres), and by under 1% when relaxed further (10). In the first two of those tests, weaker couplings changed by up to 11% and 6%. All of those were at the Γ point. For five more centres in smaller cells of InGaZnO₄, In₂O₃ and ZnO, three of them at a mean-value point, the higher cutoff and finer grids changed none by over 4%. In narrower gaps the spin reaches further, and the errors are larger: for Se⁺ in Si, in PBEsol, 512 sites on a mesh changed the nearest Si's coupling by about 20%, and a weaker one by over a factor of two. Each PAW file was tested on a few small radicals or free ions, against all-electron X2C in PySCF in the same functional, with the coupling's operator by our own code. Each isotope below has VASP's error in a for the worst test with s-like spin, and for the worst with pure p or d spin, whose a comes from polarisation alone, where there was such a test. Those errors are percentages of the all-electron HSE06 value, and a positive one lies on the side away from zero. With p or d spin, much of r²SCAN's and PBEsol's difference from HSE06 in a is this error in the core's treatment, so b and the atoms' spins compare the functionals more fairly. The field gradients weren't tested in that way. Quadrupole couplings of B, Zn, Ga, Ge and In may be somewhat off. Searching 47 defects again, with three times the random moves, found a state that was over 0.1 eV lower at 5 of their 154 stable charges (3%), all in oxides.", "definitions": "Couplings are for H = S·A·I, with the state's whole spin S, and include the sign of the isotope's magnetic moment. The isotropic part a is the contact term. The axial part b is half of the dipolar principal value of largest size, so an axial tensor has a + 2b along its axis and a − b across it. At g = 2, 28.0 MHz splits a line by 1 mT. Vzz is the electric field gradient's principal value of largest size, and η is |Vxx − Vyy|/|Vzz|. In the methods other than HSE06, b and Vzz are from the principal values whose axes lie nearest to HSE06's. An atom's spin is the net spin, in electrons, of all the space that is nearer to it than to any other atom, so a vacancy's is shared among its neighbours. The parts by angular momentum are those within its PAW sphere, which misses much of a diffuse orbital and can take in some of a neighbour's. Places are in Å from the defect's middle. They and the axes are in the Cartesian frame of the primitive cell below. A small v is a vacancy.", "notes": ["Spin lies in the d shell of Co. Except in high-spin d⁵ and octahedral d³, the missing orbital term can change its couplings by up to a factor of three, or even their sign."], "structure_in_HSE06": {"in_words": "One Co lies on an 8-fold site of Hf, with 8 O at 2.05 to 2.65 Å.", "atoms_as_element_x_y_z_spin": ["Co 0.00 0.00 0.00 2.81", "O 0.00 -2.03 -0.29 0.03", "O 2.09 0.11 0.47 0.02", "O -2.09 0.10 0.47 0.02", "O 0.00 2.18 -0.26 0.02", "O 1.28 0.08 -1.94 0.02", "O -1.28 0.08 -1.94 0.02", "O 0.00 -1.16 2.09 0.02", "O 0.00 1.43 2.23 0.00", "Si 0.00 0.08 -2.91 0.00"]}, "spin_on_all_atoms_by_element": {"HSE06": {"Co": 2.81, "Hf": 0.0, "O": 0.18, "Si": 0.01}, "DD-PBE0": {"Co": 2.81, "Hf": 0.0, "O": 0.17, "Si": 0.01}, "r²SCAN": {"Co": 2.76, "Hf": 0.01, "O": 0.22, "Si": 0.01}, "PBEsol": {"Co": 2.68, "Hf": 0.01, "O": 0.3, "Si": 0.02}}, "isotopes": {"⁵⁹Co": {"I": "7/2", "γ/2π_MHz/T": 10.077, "Q_barn": 0.42, "natural_abundance_percent": 100.0, "tests_on_radicals": {"with pure d spin": {"all_electron_a_in_HSE06_MHz": -307, "VASP's_error_percent": {"HSE06": 6, "r²SCAN": 34, "PBEsol": 7}}}}, "¹⁷O": {"I": "5/2", "γ/2π_MHz/T": -5.774, "Q_barn": -0.0256, "natural_abundance_percent": 0.038, "tests_on_radicals": {"with s-like spin": {"all_electron_a_in_HSE06_MHz": -275, "VASP's_error_percent": {"HSE06": 3, "r²SCAN": 15, "PBEsol": 6}}, "with pure p spin": {"all_electron_a_in_HSE06_MHz": -58.8, "VASP's_error_percent": {"HSE06": 5, "r²SCAN": 69, "PBEsol": 19}}, "VASP's_error_in_b_in_HSE06_percent": 2}}, "²⁹Si": {"I": "1/2", "γ/2π_MHz/T": -8.465, "natural_abundance_percent": 4.6832, "tests_on_radicals": {"with s-like spin": {"all_electron_a_in_HSE06_MHz": -416, "VASP's_error_percent": {"HSE06": 1, "r²SCAN": -5, "PBEsol": 2}}, "with pure p spin": {"all_electron_a_in_HSE06_MHz": -145, "VASP's_error_percent": {"HSE06": 3, "r²SCAN": -15, "PBEsol": 8}}, "VASP's_error_in_b_in_HSE06_percent": -1}}, "¹⁷⁷Hf": {"I": "7/2", "γ/2π_MHz/T": 1.728, "Q_barn": 3.37, "natural_abundance_percent": 18.6, "tests_on_radicals": {"with pure d spin": "none", "with s-like spin": {"all_electron_a_in_HSE06_MHz": 511, "VASP's_error_percent": {"HSE06": 10, "r²SCAN": 10, "PBEsol": 12}}, "VASP's_error_in_b_in_HSE06_percent": -7}}}, "about_the_shells": "No symmetry was imposed on the runs. The approximate point group has those of the crystal's operations that keep the nearby atoms within 0.07 Å (0.2 Å in a flexible network, if its bonds match), and the main spins and their couplings within 15%, in HSE06 or on a mesh if one was run. Spins and tensors are averaged over it, since the supercell and its k-point often have less symmetry than the defect. Where they split like nuclei by more than that, the group found is too low. A shell is the nuclei of one element that lie about as far from the defect's middle and whose principal values match within about 5% of the largest, by symmetry or by chance. Its values are their mean, and its place, neighbours and axis are those of one of them. Only the defect's own atoms, those with the most spin and the most strongly coupled are given, and none that lies nearly as close to the defect's image in the next cell. The values are for one frozen structure, whose spin can be gathered on fewer atoms than ESR finds. A real centre that hops or tunnels between like distortions shows their average, and one on another of the host's sites may differ.", "approximate_point_group": "Cs", "shells": [{"nucleus": "⁵⁹Co", "count": 1, "role": "the defect's own and the one with the most spin in HSE06", "place_Å": "0.00 0.00 0.00", "neighbours": "6 O at 2.05 to 2.33 Å", "spin_on_each_atom": {"HSE06": 2.809, "DD-PBE0": 2.815, "r²SCAN": 2.761, "PBEsol": 2.676}, "spin_in_its_sphere_in_HSE06": {"s": 0.009, "p": 0.01, "d": 2.776}, "isotropic_a_MHz": {"HSE06": -176, "DD-PBE0": -178, "r²SCAN": -156, "PBEsol": -146}, "core's_part_of_a_in_HSE06_MHz": -243, "axial_b_MHz": {"HSE06": -12.3, "DD-PBE0": -12.2, "r²SCAN": -11.9, "PBEsol": -18.1}, "principal_values_in_HSE06_MHz": [-201, -170, -158], "axis_of_b_in_HSE06": "0.00 1.00 -0.03", "quadrupole_coupling_eQVzz/h_MHz": {"HSE06": -75.0, "DD-PBE0": -74.8, "r²SCAN": -74.1, "PBEsol": -92.6}, "η_in_HSE06": 0.61}, {"nucleus": "¹⁷O", "count": 1, "place_Å": "0.00 -2.03 -0.29", "from_the_nearest_atom_with_the_most_spin_Å": 2.05, "neighbours": "1 Si at 1.60 Å, 1 Co at 2.05 Å and 1 Hf at 2.16 Å", "spin_on_each_atom": {"HSE06": 0.03, "DD-PBE0": 0.029, "r²SCAN": 0.036, "PBEsol": 0.045}, "spin_in_its_sphere_in_HSE06": {"s": 0.005, "p": 0.021}, "isotropic_a_MHz": {"HSE06": -16.4, "DD-PBE0": -16.2, "r²SCAN": -18.1, "PBEsol": -19.4}, "core's_part_of_a_in_HSE06_MHz": 0.95, "axial_b_MHz": {"HSE06": -2.19, "DD-PBE0": -2.16, "r²SCAN": -2.42, "PBEsol": -2.69}, "principal_values_in_HSE06_MHz": [-20.8, -14.4, -14.0], "axis_of_b_in_HSE06": "0.00 0.99 0.11", "quadrupole_coupling_eQVzz/h_MHz": {"HSE06": 2.79, "DD-PBE0": 2.78, "r²SCAN": 2.62, "PBEsol": 2.7}, "η_in_HSE06": 0.94}, {"nucleus": "¹⁷O", "count": 2, "place_Å": "2.09 0.11 0.47", "from_the_nearest_atom_with_the_most_spin_Å": 2.15, "neighbours": "1 Si at 1.61 Å, 1 Co at 2.15 Å and 1 Hf at 2.16 Å", "spin_on_each_atom": {"HSE06": 0.025, "DD-PBE0": 0.024, "r²SCAN": 0.031, "PBEsol": 0.04}, "spin_in_its_sphere_in_HSE06": {"s": 0.004, "p": 0.017}, "isotropic_a_MHz": {"HSE06": -12.7, "DD-PBE0": -12.6, "r²SCAN": -14.7, "PBEsol": -16.2}, "core's_part_of_a_in_HSE06_MHz": 0.75, "axial_b_MHz": {"HSE06": -1.83, "DD-PBE0": -1.8, "r²SCAN": -2.08, "PBEsol": -2.38}, "principal_values_in_HSE06_MHz": [-16.4, -11.1, -10.7], "axis_of_b_in_HSE06": "0.99 -0.01 0.14", "quadrupole_coupling_eQVzz/h_MHz": {"HSE06": 2.81, "DD-PBE0": 2.8, "r²SCAN": 2.66, "PBEsol": 2.74}, "η_in_HSE06": 0.99}, {"nucleus": "¹⁷O", "count": 1, "place_Å": "0.00 2.18 -0.26", "from_the_nearest_atom_with_the_most_spin_Å": 2.19, "neighbours": "1 Si at 1.61 Å, 1 Hf at 2.16 Å and 1 Co at 2.19 Å", "spin_on_each_atom": {"HSE06": 0.02, "DD-PBE0": 0.02, "r²SCAN": 0.024, "PBEsol": 0.03}, "spin_in_its_sphere_in_HSE06": {"s": 0.004, "p": 0.014}, "isotropic_a_MHz": {"HSE06": -11.3, "DD-PBE0": -11.2, "r²SCAN": -12.7, "PBEsol": -13.4}, "core's_part_of_a_in_HSE06_MHz": 0.59, "axial_b_MHz": {"HSE06": -1.66, "DD-PBE0": -1.65, "r²SCAN": -1.82, "PBEsol": -2.0}, "principal_values_in_HSE06_MHz": [-14.7, -9.76, -9.59], "axis_of_b_in_HSE06": "0.00 0.99 -0.11", "quadrupole_coupling_eQVzz/h_MHz": {"HSE06": 2.78, "DD-PBE0": 2.77, "r²SCAN": 2.61, "PBEsol": 2.64}, "η_in_HSE06": 1.0}, {"nucleus": "¹⁷O", "count": 1, "place_Å": "0.00 -1.16 2.09", "from_the_nearest_atom_with_the_most_spin_Å": 2.39, "neighbours": "1 Si at 1.60 Å and 1 Hf at 2.04 Å", "spin_on_each_atom": {"HSE06": 0.023, "DD-PBE0": 0.022, "r²SCAN": 0.029, "PBEsol": 0.04}, "spin_in_its_sphere_in_HSE06": {"s": 0.002, "p": 0.018}, "isotropic_a_MHz": {"HSE06": -6.7, "DD-PBE0": -6.65, "r²SCAN": -7.96, "PBEsol": -7.97}, "core's_part_of_a_in_HSE06_MHz": 0.94, "axial_b_MHz": {"HSE06": -1.88, "DD-PBE0": -1.85, "r²SCAN": -2.2, "PBEsol": -2.62}, "principal_values_in_HSE06_MHz": [-10.5, -4.9, -4.74], "axis_of_b_in_HSE06": "0.00 -0.47 0.88", "quadrupole_coupling_eQVzz/h_MHz": {"HSE06": -3.38, "DD-PBE0": -3.39, "r²SCAN": -3.11, "PBEsol": -2.89}, "η_in_HSE06": 0.22}, {"nucleus": "¹⁷O", "count": 2, "place_Å": "-1.28 0.08 -1.94", "from_the_nearest_atom_with_the_most_spin_Å": 2.33, "neighbours": "1 Si at 1.60 Å and 1 Hf at 2.03 Å", "spin_on_each_atom": {"HSE06": 0.022, "DD-PBE0": 0.021, "r²SCAN": 0.028, "PBEsol": 0.04}, "spin_in_its_sphere_in_HSE06": {"s": 0.002, "p": 0.017}, "isotropic_a_MHz": {"HSE06": -5.89, "DD-PBE0": -5.84, "r²SCAN": -7.02, "PBEsol": -7.2}, "core's_part_of_a_in_HSE06_MHz": 0.91, "axial_b_MHz": {"HSE06": -1.84, "DD-PBE0": -1.8, "r²SCAN": -2.16, "PBEsol": -2.62}, "principal_values_in_HSE06_MHz": [-9.57, -4.2, -3.91], "axis_of_b_in_HSE06": "0.52 -0.03 0.86", "quadrupole_coupling_eQVzz/h_MHz": {"HSE06": -3.38, "DD-PBE0": -3.39, "r²SCAN": -3.11, "PBEsol": -2.9}, "η_in_HSE06": 0.19}, {"nucleus": "²⁹Si", "count": 1, "place_Å": "0.00 -3.20 -1.39", "from_the_nearest_atom_with_the_most_spin_Å": 3.49, "neighbours": "4 O at 1.60 to 1.63 Å", "spin_on_each_atom": {"HSE06": 0.003, "DD-PBE0": 0.003, "r²SCAN": 0.003, "PBEsol": 0.004}, "spin_in_its_sphere_in_HSE06": {"s": 0.001, "p": 0.002, "d": 0.001}, "isotropic_a_MHz": {"HSE06": -3.02, "DD-PBE0": -2.96, "r²SCAN": -3.42, "PBEsol": -4.21}, "axial_b_MHz": {"HSE06": -0.53, "DD-PBE0": -0.52, "r²SCAN": -0.55, "PBEsol": -0.6}, "principal_values_in_HSE06_MHz": [-4.08, -2.56, -2.42], "axis_of_b_in_HSE06": "0.00 0.78 0.62"}, {"nucleus": "¹⁷⁷Hf", "count": 1, "place_Å": "0.00 -3.13 1.57", "from_the_nearest_atom_with_the_most_spin_Å": 3.5, "neighbours": "8 O at 2.04 to 2.33 Å", "spin_on_each_atom": {"HSE06": 0.001, "DD-PBE0": 0.001, "r²SCAN": 0.001, "PBEsol": 0.002}, "spin_in_its_sphere_in_HSE06": {"d": 0.001}, "isotropic_a_MHz": {"HSE06": -0.73, "DD-PBE0": -0.71, "r²SCAN": -0.99, "PBEsol": -1.04}, "axial_b_MHz": {"HSE06": 0.07, "DD-PBE0": 0.07, "r²SCAN": 0.08, "PBEsol": 0.09}, "principal_values_in_HSE06_MHz": [-0.86, -0.74, -0.58]}], "agreement_between_methods": {"about": "Each is against HSE06. The overlap is 1 − Σ|s − s′|/Σ(|s| + |s′|) over all atoms, and is 1 where their spins are the same. The counts and the mean are over the shells above that have a principal value of 5 MHz or more in HSE06, and the mean is of the changes' sizes, in the principal value whose axis lies nearest to that of HSE06's largest. DD-PBE0 has nearly HSE06's share of exact exchange in this host, so their agreement is little test.", "DD-PBE0": {"overlap_of_the_atoms'_spins": 1.0, "shells_with_the_same_sign_of_a": "6 of 6", "same_strongest_shell": true, "mean_change_in_the_largest_principal_value_percent": 1}, "r²SCAN": {"overlap_of_the_atoms'_spins": 0.98, "shells_with_the_same_sign_of_a": "6 of 6", "same_strongest_shell": true, "mean_change_in_the_largest_principal_value_percent": 14}, "PBEsol": {"overlap_of_the_atoms'_spins": 0.96, "shells_with_the_same_sign_of_a": "6 of 6", "same_strongest_shell": true, "mean_change_in_the_largest_principal_value_percent": 22}}, "host_crystal": {"space_group": "I4_1/amd", "primitive_cell_Å": ["3.2906 3.2906 2.9854", "-3.2906 -3.2906 2.9854", "3.2906 -3.2906 -2.9854"], "supercell_matrix": [[3, 1, 1], [-1, 0, 2], [-2, -3, -2]], "nearest_image_Å": 13.7}, "run_times": ["a rough start in PBEsol or PBEsol+U, an HSE06 relaxation, and the couplings in HSE06 and then in the three other methods, in VASP (180 atoms): 14,231 s on 16 vCPUs (AMD EPYC)."]}